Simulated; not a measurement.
{"formula": "Na3FeO4", "space_group": "P2/c", "property": "electric field gradients and quadrupole couplings", "method": {"name": "r²SCAN+U (U = 2.5 eV on Fe)", "program": "dft", "known_error": "In our tests on 74 crystals, none a known magnet or with a U, 83 quadrupole couplings lay typically 10% from the measured ones, but small ones can be far off, and in four salts with nearly degenerate d orbitals Fe's Mössbauer splittings were mostly 1.6 to 3 times too large."}, "notes": ["The gradients are for atoms at rest. Vzz is the tensor's principal value of largest size. A coupling is the size of eQVzz/h, for the isotope's tabulated quadrupole moment Q (Stone, IAEA, INDC(NDS)-0833, 2021). A site's number counts its element's sites in the structure's order.", "The gradients are those of the magnetic state, whose order, uneven filling of the orbitals or slight distortion can give a site a gradient or an asymmetry that the structure's symmetry forbids. Where it makes a site's atoms differ, the largest is given. An NQR line leaves out the hyperfine field of that order, which would split it.", "The remaining notes are on the crystal's structure and ground state.", "In our tests on oxides, the gap in r²SCAN with a U missed measured ones by 0.5 eV on average, and was about as often too wide as too narrow.", "r²SCAN+U can choose the wrong magnetic order, or give one to a crystal that really has none."], "caution": "Some of these results are doubtful; see the notes after them.", "values": {"sites": {"Na1": {"Vzz_1e21_V_per_m2": -2.61, "asymmetry": 0.93, "Vzz_axis": "at 37° to its shortest bond (to O)", "isotope": "23Na", "quadrupole_coupling_size_MHz": 6.56, "highest_NQR_line_MHz": 3.72}, "Na2": {"Vzz_1e21_V_per_m2": -3.08, "asymmetry": 0.15, "Vzz_axis": "towards a neighbouring O", "isotope": "23Na", "quadrupole_coupling_size_MHz": 7.76, "highest_NQR_line_MHz": 3.89}, "Na3": {"Vzz_1e21_V_per_m2": -1.25, "asymmetry": 0.97, "isotope": "23Na", "quadrupole_coupling_size_MHz": 3.15, "highest_NQR_line_MHz": 1.8}, "Fe": {"Vzz_1e21_V_per_m2": 0.5, "asymmetry": 0.85}, "O1": {"Vzz_1e21_V_per_m2": 12.9, "asymmetry": 0.18, "isotope": "17O", "quadrupole_coupling_size_MHz": 7.99, "highest_NQR_line_MHz": 2.38}, "O2": {"Vzz_1e21_V_per_m2": -10.4, "asymmetry": 0.58, "isotope": "17O", "quadrupole_coupling_size_MHz": 6.43, "highest_NQR_line_MHz": 1.82}}}, "structure": {"cell": {"a": 5.653, "b": 6.368, "c": 5.187, "beta": 109.76}, "sites": [["Na", "2e", 0, 0.1168, 0.25], ["Na", "2e", 0, 0.6272, 0.25], ["Na", "2f", 0.5, 0.3817, 0.25], ["Fe", "2f", 0.5, 0.8735, 0.25], ["O", "4g", 0.284, 0.321, 0.5506], ["O", "4g", 0.3124, 0.097, 0.9915]], "relaxed_in": "r²SCAN+U (U = 2.5 eV on Fe)", "starting_structure": "a calculated one from the Materials Project"}, "ground_state": {"method": "r²SCAN+U", "program": "dft", "energy_above_hull_meV_per_atom": 21, "magnetic_order": "antiferromagnetic"}, "notes_on_the_results": {"notes": ["Where the asymmetry is near 1, Vzz's sign and axis say little.", "The remaining notes are on the crystal's structure and ground state.", "Another structure of this formula, one from the Materials Project in space group C2/m, lies 9 meV per atom below the crystal."]}, "run_times": {"this_property": ["r²SCAN+U single point with electric field gradients (32 atoms, 108 k-points, spin-polarised): 26 s on 16 vCPUs (Intel Xeon)."]}}